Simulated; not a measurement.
{"formula": "ZnSe", "space_group": "F-43m", "property": "relaxed structure and ground state", "method": {"name": "optB88-vdW", "program": "VASP 6.6.1", "in_general": "The crystal is relaxed with density functional theory in VASP, a plane-wave PAW code, using optB88-vdW, a nonlocal van der Waals functional, with spin. DFT starts from a learned potential's guess (PET-MAD or PET-OMat) where that lies near the starting structure, and from the starting structure too where the guess goes far. A few collinear magnetic orders are tried wherever a moment survives, and the relaxation keeps the starting symmetry unless such an order lowers it. All this is at 0 K, for perfectly ordered crystals, without zero-point energy, spin–orbit coupling or a Hubbard U. VASP gives the energies, forces and stresses, and our own optimiser moves the atoms and the cell, with the stress corrected for the finite cutoff."}, "values": {"volume_Å3_per_atom": 23.44, "density_g_per_cm3": 5.11, "formation_energy_eV_per_atom": -0.718, "band_gap_eV": 1.04, "least_direct_gap_eV": 1.04, "magnetic_order": "none"}, "structure": {"cell": {"a": 5.724}, "sites": [["Zn", "4a", 0, 0, 0], ["Se", "4c", 0.25, 0.25, 0.25]], "relaxed_in": "optB88-vdW", "starting_structure": "a measured one from the Crystallography Open Database", "before_relaxation": {"space_group": "F-43m", "cell": {"a": 5.668}, "sites": [["Zn", "4a", 0, 0, 0], ["Se", "4c", 0.25, 0.25, 0.25]]}}, "measured": ["Measured at an unlisted temperature: a = 5.668 Å (Wyckoff, Crystal Structures, volume 1, 1963; COD 9008857). The relaxed volume is 3.0% larger."], "notes_on_the_results": {"notes": ["Relaxed ZnSe: space group F-43m, 2 atoms in the primitive cell, 23.44 Å³ per atom, 5.11 g/cm³", "Neighbours: Zn has 4 Se at 2.48 Å [ZnSe₄ tetrahedron]. Se has 4 Zn at 2.48 Å.", "Formation energy: −0.718 eV per atom, from hcp Zn (space group P6_3/mmc) and trigonal Se (space group P3_121).", "Magnetism: no moments survive from a start with parallel spins.", "Band gap (optB88-vdW): 1.04 eV, direct, at Γ."]}, "run_times": {"this_calculation": ["VASP, optB88-vdW single point, 2 runs (2 atoms): 7 s (432 k-points) and 9 s (5×5×5 k-mesh, spin-polarised, light settings) on 16 vCPUs (AMD EPYC).", "The learned potential PET-OMat, finite-difference Hessian to precondition DFT's relaxation (2 atoms): 7 s on 4 vCPUs (AMD EPYC).", "VASP, optB88-vdW relaxation (2 atoms, 5×5×5 k-mesh, 3 steps): 19 s on 16 vCPUs (AMD EPYC).", "VASP, optB88-vdW single point with band energies (2 atoms, 6×6×6 k-mesh, bands at 53 k-points): 24 s on 16 vCPUs (AMD EPYC).", "Together these used 16 vCPU-minutes."]}}